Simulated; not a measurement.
{"formula": "Ba2AgP", "space_group": "R3m", "property": "band gap", "method": {"name": "HSE06, without phonons or spin–orbit coupling, but for the values that name the coupling", "program": "dft", "known_error": "In our tests on 80 compounds of Cu or Ag, HSE06 missed the measured gap by 0.35 eV on average, and was usually too narrow."}, "notes": ["HSE06's band edges were sought on its k-mesh, at points where the ground state's bands lie at or near their edges, and where its own levels pointed to a narrower gap. So a place that symmetry doesn't fix is usually taken from those bands, and is only rough.", "Coordinates of k are in the reciprocal axes of the conventional cell."], "values": {"band_gap_eV": 1.18, "gap_type": "indirect", "valence_top_at": "near k = (0.22, 0.2, 1.42)", "conduction_bottom_at": "zone-boundary point k = (0, 0.5, 1)", "least_direct_gap_eV": 1.43, "least_direct_gap_at": "zone-boundary point k = (0, 0.5, 1)", "band_gap_with_spin_orbit_eV": 1.17}, "structure": {"cell": {"a": 4.633, "c": 24.242}, "sites": [["Ba", "3a", 0, 0, 0], ["Ba", "3a", 0, 0, 0.1932], ["Ag", "3a", 0, 0, 0.4318], ["P", "3a", 0, 0, 0.5958]], "relaxed_in": "r²SCAN+rVV10", "starting_structure": "a calculated one from the Alexandria database"}, "ground_state": {"method": "r²SCAN+rVV10", "program": "dft", "energy_above_hull_meV_per_atom": 136, "band_gap_eV": 0.94, "magnetic_order": "none"}, "notes_on_the_results": {"notes": ["The gap with spin–orbit coupling is HSE06's, less the 0.01 eV that the coupling takes from the gap in r²SCAN on this structure."]}, "run_times": {"this_property": ["HSE06 single point with band energies (4 atoms, 108 k-points, bands at 6 k-points): 47 s on 16 vCPUs (Intel Xeon).", "r²SCAN single point, 2 runs (4 atoms): 4 s (64 k-points) and 9 s (256 k-points) on 4 vCPUs (Intel Xeon).", "r²SCAN single point with band energies, 2 runs (4 atoms, 64 k-points): 5 s (bands at 28 k-points) and 7 s (bands at 49 k-points) on 4 vCPUs (Intel Xeon).", "r²SCAN+SOC single point with band energies (4 atoms, 64 k-points, with a search for the band edges over many further k-points): 33 s on 16 vCPUs (Intel Xeon).", "Together these used 23 vCPU-minutes.", "Of these, the runs added for a study of the band edges with spin–orbit coupling (methods run: r²SCAN, r²SCAN+SOC) used 10 vCPU-minutes.", "A calculation may also rest on runs that weren't added for it."]}}